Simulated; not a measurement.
{"formula": "BaIn2P2", "space_group": "R-3m", "property": "spin–orbit splittings at the band edges", "method": {"name": "r²SCAN with spin–orbit coupling", "program": "dft", "known_error": "In our tests on 11 semiconductors with no atom heavier than tellurium, r²SCAN's split-off energies were typically 5% under the measured ones (in Carrier and Wei, arXiv:cond-mat/0403409), while its gaps are usually too narrow, and its spin splittings have had only one test against measurement (Sakano et al., arXiv:1205.3005)."}, "notes": ["The bands, and so the gap, were made self-consistent with spin–orbit coupling, with no atom moved.", "The crystal has an inversion, which with time reversal keeps every level twofold, so no band's spins are split.", "Coordinates of k are in the reciprocal axes of the conventional cell."], "caution": "The crystal's structure or ground state is in some doubt; see the notes after the results.", "values": {"r²SCAN_gap_without_the_coupling_eV": 0.49, "r²SCAN_gap_with_the_coupling_eV": 0.49, "valence_top_at": "zone-boundary point k = (0, 0, 1.5)", "conduction_bottom_at": "zone-boundary point k = (0, 0, 1.5)", "valence_spin_splitting_meV": 0, "valence_spin_splitting_coefficient_α_eV_Å": 0, "conduction_spin_splitting_meV": 0, "conduction_spin_splitting_coefficient_α_eV_Å": 0}, "structure": {"cell": {"a": 4.183, "c": 27.466}, "sites": [["Ba", "3a", 0, 0, 0], ["In", "6c", 0, 0, 0.4495], ["P", "6c", 0, 0, 0.2567]], "relaxed_in": "r²SCAN+rVV10", "starting_structure": "a calculated one from the Alexandria database"}, "ground_state": {"method": "r²SCAN+rVV10", "program": "dft", "energy_above_hull_meV_per_atom": 7, "magnetic_order": "none"}, "notes_on_the_results": {"notes": ["Without the coupling, neither edge is a threefold level that lies clear of the other bands, so no split-off energy is given.", "The remaining notes are on the crystal's structure and ground state.", "The crystal lies 7 meV per atom above another structure of this formula, a measured one (COD 2017325) in space group P2_1/m.", "In r²SCAN+rVV10, a gap as narrow as this crystal's is often half the real one, or less."]}, "run_times": {"this_property": ["r²SCAN single point, 2 runs (5 atoms): 3 s (100 k-points) and 7 s (338 k-points) on 4 vCPUs (AMD EPYC).", "r²SCAN single point with band energies, 2 runs (5 atoms, 200 k-points): 5 s (bands at 3 k-points) and 9 s (bands at 104 k-points) on 4 vCPUs (AMD EPYC).", "r²SCAN+SOC single point with band energies (5 atoms, 121 k-points, with a search for the band edges over many further k-points): 8 s on 16 vCPUs (Intel Xeon).", "Together these used 3.7 vCPU-minutes."]}}